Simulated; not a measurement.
{"formula": "Ge4SeS3", "space_group": "P-1", "property": "a dopant's or impurity's charge states, levels and formation energy", "of": {"defect": "interstitial Ag"}, "series": ["Guests between the atoms in Ge4SeS3 (P-1)", "Ag between the atoms in different crystals"], "results": {"r²SCAN+rVV10": {"method": {"name": "r²SCAN+rVV10 supercell at one k-point, searched from several starting structures in PBEsol, with more supplied afterwards, corrected for its size, and set against HSE06's band edges, with the energies of the states that are stable or nearly so from a larger supercell of 144 atoms at four k-points", "program": "VASP 6.6.1 for the supercells and the alignment of the band edges, and our DFT code for the host's permittivities, gap in HSE06 and competing phases, with our own scripts for the search, the relaxations and the size correction", "known_error": "As it's run here, against 10 measured levels of interstitials (all in Si or Ge), this method was 0.08 eV off on average, or 7% of the gap (18% at worst), where guessing mid-gap is 27% off. Any that it didn't find in the gap (2) count as at its edge. That passed our mark. As it's run here, against 33 measured levels of 4d and 5d metals on a site (21 in Si or Ge), this method was 0.18 eV off on average, or 14% of the gap (35% at worst), and mostly too high, where guessing mid-gap is 26% off. Any that it didn't find in the gap (5) count as at its edge. That passed our mark. The tests of the method as it's run here weren't blind: the calculation, and our rules for which values count, were refined after results on those cases had been seen, though nothing was fitted to them. Formation energies were checked only for 8 interstitial 3d metals in Si, and were 0.43 eV (16%) from measured ones on average, and mostly too low.", "formation_energies": "They are VASP's, all lowered by 0.02 eV, which is our DFT code's difference from it on single points at a charge of +1, each with its own elements. That is because VASP's PAW files here are lighter."}, "values": {"host_band_gap_in_HSE06_eV": 1.62, "stable_charges": [1, -1], "transition_levels": [{"charges": "+1/-1", "above_valence_band_eV": 1.01, "below_conduction_band_eV": 0.6}], "formation_energy_with_fermi_level_at_valence_band_top_eV": {"+2": 0.63, "+1": 0.46, "0": 1.76, "-1": 2.49}, "formation_energy_with_fermi_level_in_mid_gap_eV": 1.27, "growth_for_these_energies": {"favours_the_defect": "most", "chemical_potentials_from_elements_at_0_K_eV": {"Ag": 0.0}, "in_equilibrium_with": ["elemental Ag"]}, "capture_of_a_carrier": {"check_of_the_relaxation_energy": {"method": "r²SCAN+rVV10 in VASP, on its own structures, corrected for each cell's size", "in_the_first_supercell_at_one_k_point_eV": 0.79, "in_144_atoms_with_four_k_points_eV": 0.58, "note": "If the defect's level is nearly degenerate, those four can hide a real Jahn–Teller distortion, and that cell's value may itself be too low."}, "doubt": "In r²SCAN+rVV10 a larger supercell with four k-points makes the relaxation energy 27% lower. If the defect's level is nearly degenerate, those four can hide a real Jahn–Teller distortion, and that cell's value may itself be too low. Neither cell's value is known to be right. This capture's own is the first cell's, so it and the distance, Huang–Rhys factor, barrier and emission that go with it can't be trusted. The zero-phonon line doesn't depend on it.", "charge_before": 0, "captures": "electron", "zero_phonon_line_eV": 0.89, "relaxation_energy_eV": 0.79, "mean_phonon_energy_meV": null, "huang_rhys_factor": null, "classical_barrier_to_nonradiative_capture_eV": null, "emission_peak_if_radiative_eV": null, "emission_width_at_300_K_eV": null}}, "bader_charges": {"method": "Bader's partition of r²SCAN+rVV10's density in our DFT code, on VASP's structures and spins, in units of e. They are usually much smaller than formal charges.", "by_the_cell's_charge": {"+1": {"guest": 0.26, "nearest_neighbours": [{"element": "Ge", "count": 3, "mean_charge": 0.81, "in_the_perfect_crystal": 0.8}, {"element": "Se", "count": 1, "mean_charge": -0.67, "in_the_perfect_crystal": -0.68}, {"element": "S", "count": 2, "mean_charge": -0.84, "in_the_perfect_crystal": -0.86}]}, "−1": {"guest": 0.27, "nearest_neighbours": [{"element": "Ge", "count": 1, "mean_charge": 0.53, "in_the_perfect_crystal": 0.8}, {"element": "Se", "count": 1, "mean_charge": -0.69, "in_the_perfect_crystal": -0.68}, {"element": "S", "count": 2, "mean_charge": -0.87, "in_the_perfect_crystal": -0.86}]}}}, "second_code": {"method": "Our DFT code repeated the stable states in r²SCAN+rVV10 as single points on VASP's structures and spins, with its own PAW files and its own energies of the elements. It then searched each for a lower electronic state, with the spin free and the atoms held. The structures, the band edges, any change in a larger supercell and any hydrogen-like estimate are taken from the first calculation, so those aren't checked.", "levels_above_valence_band": {"(+1/−1)": {"VASP_eV": 1.01, "dft_eV": 1.03, "difference_as_percent_of_the_gap": 1.2}}, "formation_energy_from_the_elements_in_mid_gap": {"VASP_eV": 1.29, "dft_eV": 1.27, "difference_as_percent": -1.3}, "search_by_charge": {"+1": "It found no state more than 0.05 eV lower.", "−1": "It found no state more than 0.05 eV lower."}}}, "HSE06": {"method": {"name": "HSE06 supercell at one k-point, with the atoms relaxed from where r²SCAN+rVV10 left them after a search in PBEsol, and from the structures that were supplied afterwards, and corrected for its size, with r²SCAN+rVV10's changes of energy in a larger supercell of 144 atoms at four k-points", "program": "Our DFT code, after the semilocal runs in VASP 6.6.1, with our own scripts for the search, the relaxations and the size correction", "known_error": "As it's run here, against 9 measured levels of interstitials (all in Si or Ge), this method was 0.13 eV off on average, or 12% of the gap (28% at worst), where guessing mid-gap is 26% off. Any that it didn't find in the gap (2) count as at its edge. That missed our pass mark, since it lacked over a fifth of the levels. It gave no value for 1 more. As it's run here, against 33 measured levels of 4d and 5d metals on a site (21 in Si or Ge), this method was 0.12 eV off on average, or 10% of the gap (32% at worst), and mostly too high, where guessing mid-gap is 26% off. Any that it didn't find in the gap (6) count as at its edge. That passed our mark. The tests of the method as it's run here weren't blind: the calculation, and our rules for which values count, were refined after results on those cases had been seen, though nothing was fitted to them."}, "values": {"host_band_gap_eV": 1.64, "stable_charges": [1, -1], "transition_levels": [{"charges": "+1/-1", "above_valence_band_eV": 1.05, "below_conduction_band_eV": 0.59}]}, "second_code": {"method": "For a random sample, VASP repeated this study in HSE06 with its own PAW files, from the same structures of r²SCAN's and those that were supplied, which it relaxed. It shares the host's gap, the step from the supercell's k-point to the valence-band top, the permittivity and r²SCAN's changes in a larger supercell. It tried only the spins that those structures had, and made no search for a lower state.", "levels_above_valence_band": {"(+1/−1)": {"dft_eV": 1.05, "VASP_eV": 1.04, "difference_as_percent_of_the_gap": -0.8}}, "formation_energy_from_the_elements_in_mid_gap": {"dft_eV": 1.22, "VASP_eV": 1.17, "difference_as_percent": -3.6}}}, "DD-RSH-CAM": {"method": {"name": "DD-RSH-CAM supercell at one k-point, with the atoms relaxed from where r²SCAN+rVV10 left them after a search in PBEsol, and from the structures that were supplied afterwards, and corrected for its size, with r²SCAN+rVV10's changes of energy in a larger supercell of 144 atoms at four k-points", "program": "Our DFT code, after the semilocal runs in VASP 6.6.1, with our own scripts for the search, the relaxations and the size correction", "known_error": "As it's run here, against 9 measured levels of interstitials (all in Si or Ge), this method was 0.23 eV off on average, or 20% of the gap (54% at worst), and mostly too high, where guessing mid-gap is 26% off. Any that it didn't find in the gap (2) count as at its edge. That missed our pass mark, since it lacked over a fifth of the levels. It gave no value for 1 more. As it's run here, against 31 measured levels of 4d and 5d metals on a site (21 in Si or Ge), this method was 0.17 eV off on average, or 13% of the gap (32% at worst), and mostly too high, where guessing mid-gap is 25% off. Any that it didn't find in the gap (6) count as at its edge. That passed our mark. It gave no value for 2 more. The tests of the method as it's run here weren't blind: the calculation, and our rules for which values count, were refined after results on those cases had been seen, though nothing was fitted to them."}, "values": {"host_band_gap_eV": 1.57, "stable_charges": [1, -1], "transition_levels": [{"charges": "+1/-1", "above_valence_band_eV": 1.02, "below_conduction_band_eV": 0.55}]}, "second_code": {"method": "For a random sample, VASP repeated this study in DD-RSH-CAM with its own PAW files, from the same structures of r²SCAN's and those that were supplied, which it relaxed. It shares the host's gap, the step from the supercell's k-point to the valence-band top, the permittivity and r²SCAN's changes in a larger supercell. It tried only the spins that those structures had, and made no search for a lower state.", "levels_above_valence_band": {"(+1/−1)": {"dft_eV": 1.02, "VASP_eV": 1.01, "difference_as_percent_of_the_gap": -0.7}}}}}, "formation_energy_from_the_elements_in_mid_gap": {"about": "The guest comes from its element at 0 K, and any atom that it replaces returns to its own, so no compound limits their chemical potentials. The Fermi level is in the middle of HSE06's gap, and each method has its own lowest charge there. The elements have r²SCAN's structures and magnetic orders in each method, but for weak moments and moves worth under 0.05 eV, and any change that r²SCAN found in a larger supercell is added in each. Unless it's noted otherwise, the r²SCAN and rev-vdW-DF2 values are VASP's, shifted by our DFT code's difference from it on single points in r²SCAN. The HSE06 value comes from the same code and supercells as its levels, with no dispersion forces. The rev-vdW-DF2 value comes from single points in VASP on r²SCAN's structures and spins, at each charge within 0.5 eV of the lowest in r²SCAN. HSE06's and rev-vdW-DF2's formation energies haven't been checked against measurements.", "r²SCAN+rVV10": {"program": "VASP, shifted towards our DFT code", "charge": 1, "energy_eV": 1.27}, "HSE06": {"program": "our DFT code", "charge": 1, "energy_eV": 1.22, "by_charge_with_fermi_level_at_valence_band_top_eV": {"+1": 0.4, "−1": 2.5}}, "rev-vdW-DF2": {"program": "VASP, shifted towards our DFT code", "charge": 1, "energy_eV": 1.33}, "agreement": {"on_the_sign": "they agree", "spread_eV": 0.11, "spread_as_percent_of_the_mean_size": 9}}, "explaining_quantities": {"about": "These are for the first supercell, and the charges that came out stable, except those whose energy is only an estimate. Each functional relaxes from the last one's structure, and stops once it's predicted to gain under 8 meV more (16 in r²SCAN, after its first step), so distances may be a few hundredths of an Å off its own minimum, or still the last one's. One k-point can split bonds that should be equal, by as much as 6% for a soft centre in a narrow gap, and so a splitting of that size doesn't show a real distortion. A guest's move off its site may be false too. Orbitals are Kohn–Sham ones at the supercell's one k-point, which misses the band edges, and count from that functional's own valence-band top with no correction for the cell's charge, so they aren't transition levels. The nearest atoms needn't all be bonded.", "host_band_edges_on_r²SCAN+rVV10's_structure_with_the_mean_potentials_aligned": {"r²SCAN+rVV10": {"valence_band_top_eV": 0.0, "conduction_band_bottom_eV": 1.24}, "HSE06": {"valence_band_top_eV": -0.19, "conduction_band_bottom_eV": 1.43}}, "host_static_permittivity_in_r²SCAN_principal_values": [16.8, 17.2, 20.9], "r²SCAN+rVV10": {"moments_and_shares": "within VASP's atomic spheres", "by_charge": {"+1": {"nearest_atoms_Å": {"Ge": [2.46, 2.77, 2.93], "S": [2.5, 2.51], "Se": [2.66]}, "largest_move_of_a_host_atom_Å": 0.36, "the_cell's_moment_μB": 0, "highest_filled_orbital": {"eV": -0.16, "percent_on_the_guest": 5}, "lowest_empty_orbital": {"eV": 1.27, "percent_on_the_guest": 3}}, "-1": {"nearest_atoms_Å": {"S": [2.47, 2.67], "Ge": [2.48], "Se": [2.66]}, "largest_move_of_a_host_atom_Å": 2.28, "the_cell's_moment_μB": 0, "highest_filled_orbital": {"eV": 0.01, "percent_on_the_guest": 8}, "lowest_empty_orbital": {"eV": 1.25, "percent_on_the_guest": 1}}}}, "HSE06": {"moments_and_shares": "Hirshfeld's and Voronoi's, in our DFT code", "by_charge": {"+1": {"nearest_atoms_Å": {"Ge": [2.48, 2.78, 2.95, 3.09], "S": [2.51, 2.51], "Se": [2.67]}, "largest_move_of_a_host_atom_Å": 0.38, "the_cell's_moment_μB": 0, "highest_filled_orbital": {"eV": -0.16, "percent_on_the_guest": 3}, "lowest_empty_orbital": {"eV": 1.69, "percent_on_the_guest": 2}}, "-1": {"nearest_atoms_Å": {"S": [2.48, 2.68], "Ge": [2.51], "Se": [2.67]}, "largest_move_of_a_host_atom_Å": 2.31, "the_cell's_moment_μB": 0, "highest_filled_orbital": {"eV": 0.02, "percent_on_the_guest": 4}, "lowest_empty_orbital": {"eV": 1.66, "percent_on_the_guest": 0}}}}, "DD-RSH-CAM": {"moments_and_shares": "Hirshfeld's and Voronoi's, in our DFT code", "by_charge": {"+1": {"nearest_atoms_Å": {"Ge": [2.49, 2.79, 2.95, 3.09], "S": [2.52, 2.53], "Se": [2.68]}, "largest_move_of_a_host_atom_Å": 0.4, "the_cell's_moment_μB": 0, "highest_filled_orbital": {"eV": -0.16, "percent_on_the_guest": 2}, "lowest_empty_orbital": {"eV": 1.65, "percent_on_the_guest": 2}}, "-1": {"nearest_atoms_Å": {"S": [2.49, 2.69], "Ge": [2.53], "Se": [2.68]}, "largest_move_of_a_host_atom_Å": 2.31, "the_cell's_moment_μB": 0, "highest_filled_orbital": {"eV": 0.01, "percent_on_the_guest": 4}, "lowest_empty_orbital": {"eV": 1.61, "percent_on_the_guest": 0}}}}}, "structure": {"host": {"relaxed_in": "r²SCAN+rVV10", "relaxed_by": "our DFT code", "cell": {"a": 5.773, "b": 5.773, "c": 11.269, "alpha": 101.96, "beta": 101.63, "gamma": 101.46}, "sites": [["Ge", "2i", 0.1141, 0.2519, 0.1172], ["Ge", "2i", 0.2436, 0.6238, 0.6297], ["Ge", "2i", 0.2426, 0.8629, 0.371], ["Ge", "2i", 0.3783, 0.2491, 0.8775], ["Se", "2i", 0.299, 0.2985, 0.3499], ["S", "2i", 0.1939, 0.2135, 0.657], ["S", "2i", 0.2077, 0.6946, 0.1495], ["S", "2i", 0.2966, 0.8087, 0.8512]], "starting_structure": "an ordered model of a disordered alloy, made by putting other elements into a structure from the Materials Project or the Crystallography Open Database and relaxing it with the learned potential PET-OMat"}, "defect_in_r²SCAN+rVV10": {"supercell_vectors_Å": [[2.353, -11.303, 0.0], [-11.546, -0.059, -0.001], [-3.515, 2.827, -10.665]], "the_16_nearest_atoms_from_the_guest_by_charge_Å": {"+1": [["Ge", -1.53, 1.52, -1.17], ["S", 0.64, -0.31, 2.4], ["S", -0.08, -2.02, -1.49], ["Se", 2.09, 0.9, -1.38], ["Ge", -1.75, -0.72, 2.02], ["Ge", 0.54, 2.08, 1.99], ["Ge", 2.33, -1.65, -1.17], ["S", -0.96, 0.96, -3.45], ["Ge", -3.6, -1.54, -1.0], ["Se", -2.65, 2.38, 1.99], ["Se", -1.45, -3.24, 2.03], ["Ge", -0.83, -1.48, -3.84], ["Se", -3.9, 1.0, -1.28], ["Ge", 0.91, 4.06, -0.97], ["S", -1.51, 3.83, -1.33], ["Ge", 1.43, 1.4, -3.86]], "-1": [["S", 2.4, 0.49, 0.28], ["Ge", -2.05, 0.1, -1.39], ["Se", -0.04, -2.65, 0.2], ["S", -0.67, 0.47, 2.54], ["S", 0.93, -1.03, -3.06], ["Se", -1.24, 3.17, 0.34], ["Ge", 2.05, 2.82, 0.0], ["Ge", 0.03, 2.28, -2.71], ["S", -3.69, 0.5, 0.35], ["Ge", 2.71, 0.09, 2.59], ["Ge", -2.5, -2.9, 0.08], ["Ge", 0.39, -2.84, 2.64], ["Ge", -0.74, 2.9, 2.83], ["Ge", -3.01, 0.01, 2.87], ["Ge", 3.13, -2.77, -0.02], ["Se", -2.46, 1.94, -2.95]]}}}, "notes": {"on all the methods": ["Charges from +3 to −1 were calculated, in a supercell of 64 atoms whose images lie 11.5 Å apart. There, at one mean-value k-point, away from Γ, VASP relaxed 173 defect structures with PBEsol, and then, with r²SCAN+rVV10, the best at each charge that the defect held. A relaxation stops, often at its first step in the second functional, once it is predicted to gain under 4 meV more in the first or 8 meV in the second (16 after its first step), and that gain is counted. One that runs out of steps may have up to 50 meV left. The size correction (after Kumagai and Oba) uses a static permittivity of 17 to 21 by axis. Of the structures in PBEsol, 96 began from random places, at charges of +2, +1, 0 and −1, and 22 of these came to no usable end. An earlier best structure at each such charge was also relaxed further in PBEsol, towards a tolerance of 0.2 meV. Where PBEsol left other forms near the best there, the lowest few were relaxed in r²SCAN+rVV10 too. Last, eight in PBEsol began from the best structure of a nearby charge. That stage found no clearly lower state that is counted. Since the first supercell's size can decide between close structures, one more of them, at a charge of −1, was relaxed in r²SCAN+rVV10 in a larger one too. No clearly lower state came of that. After all that, two more structures were supplied, since other runs of ours suggested a lower state or a further stable charge. At 0 and −1 there were two that we had reached by relaxations, at this charge or others, from a starting structure with the guest in a host atom's place and that atom beside it. Each was relaxed in r²SCAN+rVV10 in the first supercell and, if it was sound there, in the larger one, which decides. That lowered r²SCAN+rVV10's own state by 0.20 eV at −1. At 0 it came to no usable end in r²SCAN+rVV10. Each form that we had reached so was also tried in PBEsol at any nearby charge where it seemed promising, and only the best were supplied.", "But for what was supplied, only its likeliest places and some random ones were calculated, so a lower one may have been missed.", "A guest that takes a host atom's site, and leaves that atom between the others, can count as this defect too, but the search often misses such forms. The values aren't compared with those of the two as separate defects, which may cost less.", "At a charge of −1 it has in effect taken one Ge's site in the first supercell, so the atom without a site is the host's.", "Only the nearest neighbours are listed, so longer bonds may be left out.", "Every value leaves out spin–orbit coupling, which in r²SCAN+rVV10 hardly changes the host's gap.", "The host was relaxed with its symmetry kept. On a coarser k-mesh that both codes took, VASP's gap with the supercell's PAW files differs from our DFT code's in HSE06 by +0.005 eV (+0.3%), and in DD-RSH-CAM by +0.045 eV (+2.9%). The conduction-band bottom is set by our DFT code's gap, so depths below it from VASP's cells would change by as much against VASP's own.", "DD-RSH-CAM's share of exact exchange comes from the electronic permittivity in r²SCAN, and wasn't made self-consistent. Fitted to the screening in the random-phase approximation on r²SCAN's bands, its inverse range is 1.26 Å⁻¹.", "The search can still miss a lower structure. In 91 settled defects of a random sample, twelve further random starting structures at each charge that they held lowered the least energy at some Fermi level by over 0.1 eV in 11, in r²SCAN's first supercell. The median of those falls was 0.4 eV (17% of the gap), and the largest 1.9 eV. Counting unstable charges too, 27 of 424 states fell by over 0.1 eV. This record's search had one more round than was tested there, and how often that still misses a structure wasn't measured.", "To scale any error here, 0.1 eV is 6.2% of this crystal's gap in HSE06. The tests and other runs of ours that the methods' notes cite mostly used earlier builds of the programs."], "on r²SCAN+rVV10": ["Aligned by the mean electrostatic potential, HSE06's valence-band top lies 0.19 eV below r²SCAN+rVV10's, and its conduction-band bottom 0.19 eV above r²SCAN+rVV10's, whose gap is 1.24 eV with the supercell's settings. Unless it is said below, a deep level stays put while those edges move, so its depth changes by that edge's shift.", "With r²SCAN+rVV10, VASP also relaxed the states that are stable or nearly so in a larger supercell, of 144 atoms whose images lie 15.3 Å apart, and corrected them likewise. That changed their energies by −0.20 eV at +2, −0.08 eV at +1, −0.02 eV at 0 and +0.19 eV at −1. In that cell they and the perfect crystal were last relaxed with four k-points in place of one, which by itself changed their energies by up to 0.02 eV, except that a state with a trapped or a widely spread carrier kept one, and takes that change from a state without it. The results include those changes, while the structures and the relaxation that follows a capture are the first cell's. Any other charge takes the change of the nearest one that was repeated. Counting from the valence-band top, the first cell alone gave (+1/−1) at 0.88 eV. A still larger cell might move (+1/−1) by up to as much again, either way.", "The level (+1/−1) takes more than one electron at once (negative U), and there the charge 0 lies 0.28 eV higher.", "At a charge of +1, it has 3 Ge at 2.46 to 2.93 Å, 2 S at 2.50 Å and 1 Se at 2.66 Å. At a charge of −1, it has 2 S at 2.47 to 2.67 Å, 1 Ge at 2.48 Å and 1 Se at 2.66 Å, and one Ge atom has moved 2.3 Å away from it.", "At a charge of +3 it or the atoms near it can rearrange, but the best such structure that was found misses being stable by 0.53 eV where it comes nearest: it has 1 S at 2.40 Å, 2 Ge at 2.41 to 2.51 Å and 1 Se at 2.62 Å, and one Ge atom has moved 1.2 Å away from it.", "At a charge of 0 the defect can capture an electron from the conduction-band bottom, which frees 0.89 eV. The atoms then rearrange, by 54.8 amu^½ Å in mass-weighted distance, and give 0.79 eV to phonons. Of that relaxation, 0.07 eV is the correction for the cell's size, mostly for the ions' polarisation beyond it. The motion and its forces are only those within the cell. An atom moves by 1.5 Å or more, even to the nearest copy of the final structure. Any error in HSE06's gap passes into these energies. So this capture's relaxation may include a step from one well to another, which one pair of parabolas doesn't describe, and no phonon energy, Huang–Rhys factor, barrier or width is given. This capture is at the level (0/−1), 0.73 eV above the valence-band top and 0.89 eV below the conduction-band bottom. That isn't among the levels above, since the state at a charge of 0 misses being stable by 0.28 eV where it comes nearest. In that state, with one unpaired electron and 32% of the atoms' spin on one Ge, it has 3 Ge at 2.47 to 2.99 Å and 2 S at 2.49 Å, and one Ge atom has moved 0.9 Å away from it. With the atoms held, the captured electron's level lies near its band as the supercell's own run has that, which needn't be at the edge from which these energies count. So it may be mixed with that band's states, which would weaken the forces, and the phonons' energy, the Huang–Rhys factor and any emission's width aren't settled. This isn't the light of a transition within Ag's own d or f shells, which wasn't calculated. In our tests of an earlier version of this method in GaN, emission peaks were 0.15 to 0.9 eV too low, or 4 to 26% of its gap. In r²SCAN+rVV10 a larger supercell with four k-points makes the relaxation energy 27% lower. If the defect's level is nearly degenerate, those four can hide a real Jahn–Teller distortion, and that cell's value may itself be too low. Neither cell's value is known to be right. This capture's own is the first cell's, so it and the distance, Huang–Rhys factor, barrier and emission that go with it can't be trusted. The zero-phonon line doesn't depend on it. The guest has a host atom's site at a charge of −1 but not at 0, so the zero-phonon line and any relaxation energy include that rearrangement, which a capture may not bring about.", "Where Ag has a partly filled d or f shell, its levels are less sure, since r²SCAN misplaces such a shell.", "At a charge of +2, where it isn't stable, the last carriers may be the band's own, which only so small a cell holds near the defect.", "The chemical potentials rest on energies at 0 K in r²SCAN+rVV10, by our DFT code, of the elements, the host and any competing phases, each relaxed within its symmetry and searched for lower magnetic states in small cells. Those phases were picked from lists of known and predicted crystals by earlier calculations and learned potentials' estimates, so one may have been missed. Unmeasured cells that seem to be only the host with a little of the guest weren't counted."], "on HSE06": ["Our DFT code then relaxed the perfect cell and seven of the defect's structures in HSE06, on the same lattice but without dispersion forces. The perfect cell's atoms moved by up to 0.02 Å, which gained 0.02 eV, and the defect's structures were given the same moves beforehand. The valence-band top and the gap of 1.64 eV are HSE06's by our DFT code for the crystal's own cell, whose atoms were relaxed likewise, but on a k-mesh and with its symmetry kept. That widened the gap by 0.02 eV.", "At each structure's end our DFT code searched for a lower electronic state, with the net spin free. The atoms were held in that search, so it can miss a state that is lower only once they have moved. For the states that count it found none more than 0.03 eV lower.", "Last, this hybrid relaxed the defect straight from each supplied structure. At −1 that gave the state that counts, whose gain on relaxing is from there. At 0 that came to no usable end.", "With r²SCAN+rVV10, VASP also relaxed the states that are stable or nearly so in a larger supercell, of 144 atoms whose images lie 15.3 Å apart, and corrected them likewise. That changed their energies by −0.20 eV at +2, −0.08 eV at +1, −0.02 eV at 0 and +0.19 eV at −1. In that cell they and the perfect crystal were last relaxed with four k-points in place of one, which by itself changed their energies by up to 0.02 eV, except that a state with a trapped or a widely spread carrier kept one, and takes that change from a state without it. HSE06 wasn't run in that cell, and its energies at those charges are given the same changes. A still larger cell might move a level by up to as much again, either way. Any other charge takes the change of the nearest one that was repeated.", "As the Fermi level rises through the gap, the defect's charge goes from +1 to −1. (+1/−1) lies 1.05 eV above the valence-band top and 0.59 eV below the conduction-band bottom. It takes more than one electron at once (negative U), and there the charge 0 lies 0.34 eV higher.", "Counting from the valence-band top, the study from r²SCAN+rVV10's energies, in HSE06's gap of 1.62 eV on r²SCAN's structure, has (+1/−1) at 1.01 eV.", "At a charge of +1, it has 3 Ge at 2.48 to 2.95 Å, 2 S at 2.51 Å and 1 Se at 2.67 Å. At a charge of −1, it has 2 S at 2.48 to 2.68 Å, 1 Ge at 2.51 Å and 1 Se at 2.67 Å, and one Ge atom has moved 2.3 Å away from it.", "At a charge of +3 it can rearrange, but the best such structure that was found misses being stable by 0.61 eV where it comes nearest: it has 2 Ge at 2.42 to 2.53 Å, 1 S at 2.42 Å and 1 Se at 2.58 Å, and one Ge atom has moved 1.2 Å away from it.", "The defect's own relaxation in HSE06 gained 0.04 eV at +3, 0.02 eV at +2, 0.02 eV at +1, 0.03 eV at 0 and 0.02 eV at −1.", "The following capture's numbers are only for information, and aren't settled, since one of its two states isn't counted as stable. At a charge of 0 the defect can capture an electron from the conduction-band bottom, which frees 0.93 eV. The atoms then rearrange, by 54.7 amu^½ Å in mass-weighted distance, and give 0.88 eV to phonons, so the emission peaks at 0.04 eV. Of that relaxation, 0.09 eV is the correction for the cell's size, mostly for the ions' polarisation beyond it. The motion and its forces are only those within the cell. An atom moves by 1.5 Å or more, even to the nearest copy of the final structure. Any error in HSE06's gap passes into these energies. So this capture's relaxation may include a step from one well to another, which one pair of parabolas doesn't describe, and no phonon energy, Huang–Rhys factor, barrier or width is given. This capture is at the level (0/−1), 0.71 eV above the valence-band top and 0.93 eV below the conduction-band bottom. That isn't among the levels above, since the state at a charge of 0 misses being stable by 0.34 eV where it comes nearest. In that state, with one unpaired electron, it has 3 Ge at 2.50 to 3.02 Å and 2 S at 2.50 Å, and one Ge atom has moved 0.9 Å away from it. The guest has a host atom's site at a charge of −1 but not at 0, so the zero-phonon line and any relaxation energy include that rearrangement, which a capture may not bring about.", "Where Ag has a partly filled d or f shell, its levels are less sure, since its starting structures and spins come mostly from semilocal functionals, and a hybrid too can misplace such a shell."], "on DD-RSH-CAM": ["Our DFT code then relaxed the perfect cell and seven of the defect's structures in DD-RSH-CAM, on the same lattice but without dispersion forces. The perfect cell's atoms moved by up to 0.01 Å, which gained 0.01 eV, and the defect's structures were given the same moves beforehand. The valence-band top and the gap of 1.57 eV are DD-RSH-CAM's by our DFT code for the crystal's own cell, whose atoms were relaxed likewise, but on a k-mesh and with its symmetry kept. That widened the gap by 0.01 eV. DD-RSH-CAM's share of exact exchange falls from 100% at short range to 9% at long range, which is the inverse of the crystal's electronic permittivity, and is half way between at 0.4 Å.", "At each structure's end our DFT code searched for a lower electronic state, with the net spin free. The atoms were held in that search, so it can miss a state that is lower only once they have moved. For the states that count it found none more than 0.03 eV lower.", "Last, this hybrid relaxed the defect straight from each supplied structure. At −1 that gave the state that counts, whose gain on relaxing is from there. At 0 that came to no usable end.", "With r²SCAN+rVV10, VASP also relaxed the states that are stable or nearly so in a larger supercell, of 144 atoms whose images lie 15.3 Å apart, and corrected them likewise. That changed their energies by −0.20 eV at +2, −0.08 eV at +1, −0.02 eV at 0 and +0.19 eV at −1. In that cell they and the perfect crystal were last relaxed with four k-points in place of one, which by itself changed their energies by up to 0.02 eV, except that a state with a trapped or a widely spread carrier kept one, and takes that change from a state without it. DD-RSH-CAM wasn't run in that cell, and its energies at those charges are given the same changes. A still larger cell might move a level by up to as much again, either way. Any other charge takes the change of the nearest one that was repeated.", "As the Fermi level rises through the gap, the defect's charge goes from +1 to −1. (+1/−1) lies 1.02 eV above the valence-band top and 0.55 eV below the conduction-band bottom. It takes more than one electron at once (negative U), and there the charge 0 lies 0.37 eV higher.", "Counting from the valence-band top, the study from r²SCAN+rVV10's energies, in HSE06's gap of 1.6 eV, has (+1/−1) at 1.01 eV. That puts (+1/−1) 0.60 eV below HSE06's conduction-band bottom.", "At a charge of +1, it has 3 Ge at 2.49 to 2.95 Å, 2 S at 2.53 Å and 1 Se at 2.68 Å. At a charge of −1, it has 2 S at 2.49 to 2.69 Å, 1 Ge at 2.53 Å and 1 Se at 2.68 Å, and one Ge atom has moved 2.3 Å away from it.", "At a charge of +3 it can rearrange, but the best such structure that was found misses being stable by 0.57 eV where it comes nearest: it has 2 Ge at 2.43 to 2.55 Å, 1 S at 2.43 Å and 1 Se at 2.61 Å, and one Ge atom has moved 1.2 Å away from it.", "The defect's own relaxation in DD-RSH-CAM gained 0.05 eV at +3, 0.03 eV at +2, 0.03 eV at +1, 0.04 eV at 0 and 0.03 eV at −1.", "The following capture's numbers are only for information, and aren't settled, since one of its two states isn't counted as stable. At a charge of 0 the defect can capture an electron from the conduction-band bottom, which frees 0.92 eV. The atoms then rearrange, by 54.8 amu^½ Å in mass-weighted distance, and give 0.87 eV to phonons, so the emission peaks at 0.05 eV. Of that relaxation, 0.08 eV is the correction for the cell's size, mostly for the ions' polarisation beyond it. The motion and its forces are only those within the cell. An atom moves by 1.5 Å or more, even to the nearest copy of the final structure. Any error in DD-RSH-CAM's gap passes into these energies. So this capture's relaxation may include a step from one well to another, which one pair of parabolas doesn't describe, and no phonon energy, Huang–Rhys factor, barrier or width is given. This capture is at the level (0/−1), 0.66 eV above the valence-band top and 0.92 eV below the conduction-band bottom. That isn't among the levels above, since the state at a charge of 0 misses being stable by 0.37 eV where it comes nearest. In that state, with one unpaired electron, it has 3 Ge at 2.51 to 3.02 Å and 2 S at 2.52 Å, and one Ge atom has moved 0.9 Å away from it. The guest has a host atom's site at a charge of −1 but not at 0, so the zero-phonon line and any relaxation energy include that rearrangement, which a capture may not bring about.", "Where Ag has a partly filled d or f shell, its levels are less sure, since its starting structures and spins come mostly from semilocal functionals, and a hybrid too can misplace such a shell."]}, "run_times": ["HSE06 single point, with a search for lower states, in our DFT code (64 atoms): 227 s on 8 vCPUs (AMD EPYC).", "HSE06 relaxation, with a search for lower states, in our DFT code, 6 runs (64 to 65 atoms): 312 to 1,719 s each on 8 vCPUs (AMD EPYC, Intel Xeon).", "HSE06 band edges of the host in our DFT code, 2 runs (16 atoms): 45 to 98 s each on 16 vCPUs (Intel Xeon).", "HSE06 relaxation of the host's own cell in our DFT code (16 atoms): 64 s on 8 vCPUs (Intel Xeon).", "DD-RSH-CAM single point, with a search for lower states, in our DFT code (64 atoms): 594 s on 8 vCPUs (Intel Xeon).", "DD-RSH-CAM relaxation, with a search for lower states, in our DFT code, 6 runs (64 to 65 atoms): 603 to 1,780 s each on 8 vCPUs (Intel Xeon).", "DD-RSH-CAM band edges of the host in our DFT code, 2 runs (16 atoms): 66 to 135 s each on 16 vCPUs (Intel Xeon).", "DD-RSH-CAM relaxation of the host's own cell in our DFT code (16 atoms): 215 s on 8 vCPUs (Intel Xeon).", "HSE06 relaxation, with a search for lower states, in our DFT code, 3 runs (65 atoms): 15 to 25 s each on one H100.", "HSE06 single point, with a search for lower states, in our DFT code (65 atoms): 10 s on one H100.", "DD-RSH-CAM relaxation, with a search for lower states, in our DFT code, 3 runs (65 atoms): 23 to 34 s each on one H100.", "DD-RSH-CAM single point, with a search for lower states, in our DFT code (65 atoms): 13 s on one H100.", "HSE06 single point of a reference in our DFT code (1 atoms): 9 s on 8 vCPUs (AMD EPYC).", "r²SCAN+rVV10 single point, with a search for lower states, in our DFT code, 3 runs (64 to 65 atoms): 75 to 96 s each on 8 vCPUs (AMD EPYC, AMD EPYC 9755, Intel Xeon).", "r²SCAN+rVV10 single point of a reference in our DFT code (1 atoms): 4 s on 8 vCPUs (AMD EPYC)."]}